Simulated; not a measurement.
{"formula": "LiSrBO3", "space_group": "P2_1/c", "property": "relaxed structure and ground state", "method": {"name": "LDA", "program": "dft", "in_general": "The crystal is relaxed with density functional theory in a plane-wave PAW code, using LDA, the local density approximation, with spin. DFT starts from a learned potential's guess (PET-MAD or PET-OMat) where that lies near the starting structure, and from the starting structure too where the guess goes far. A few collinear magnetic orders are tried wherever a moment survives, and the relaxation keeps the starting symmetry unless such an order lowers it. All this is at 0 K, for perfectly ordered crystals, without zero-point energy, spin–orbit coupling, a Hubbard U or long-range dispersion forces.", "caveats": ["Its PAW files were made for PBE, and in tests two programs' LDA formation energies typically differed by 0.01 eV per atom, and by 0.02 in oxides."]}, "structure": {"cell": {"a": 6.292, "b": 6.621, "c": 7.494, "beta": 121.99}, "sites": [["Li", "4e", 0.0929, 0.0897, 0.1956], ["Sr", "4e", 0.3331, 0.6251, 0.137], ["B", "4e", 0.2363, 0.1371, 0.9252], ["O", "4e", 0.0556, 0.1157, 0.7139], ["O", "4e", 0.2599, 0.5119, 0.5619], ["O", "4e", 0.3857, 0.1952, 0.4934]], "relaxed_in": "LDA", "starting_structure": "a measured one from the Crystallography Open Database", "before_relaxation": {"space_group": "P2_1/c", "cell": {"a": 6.48, "b": 6.68, "c": 7.702, "beta": 123.11}, "sites": [["Li", "4e", 0.0928, 0.0914, 0.193], ["Sr", "4e", 0.3344, 0.6238, 0.1324], ["B", "4e", 0.2384, 0.1326, 0.927], ["O", "4e", 0.0618, 0.1105, 0.7178], ["O", "4e", 0.2596, 0.5103, 0.5633], ["O", "4e", 0.3867, 0.2007, 0.494]]}}, "values": {"volume_Å3_per_atom": 11.03, "density_g_per_cm3": 3.85, "formation_energy_eV_per_atom": -2.943, "band_gap_eV": 4.69, "least_direct_gap_eV": 4.97, "magnetic_order": "none"}, "measured": ["Measured at an unlisted temperature: a = 6.480 Å, b = 6.680 Å, c = 7.702 Å and β = 123.11° (Cheng et al., Chemistry of Materials 13, 1841, 2001; COD 4001744). The relaxed volume is 5.2% smaller. In the measured cell, the relaxed fractional coordinates put every atom within 0.05 Å of its measured place."], "notes_on_the_results": {"notes": ["Relaxed LiSrBO₃: space group P2_1/c, 24 atoms in the primitive cell, 11.03 Å³ per atom, 3.85 g/cm³", "Neighbours: Li has 5 O at 1.92 to 2.12 Å. Sr has 7 O at 2.46 to 2.65 Å. B has 3 O (2 at 1.37 and 1 at 1.38 Å). O1 has 1 B at 1.38 Å, 2 Li at 1.96 and 1.98 Å and 2 Sr at 2.47 and 2.64 Å. O2 has 1 B at 1.37 Å, 2 Li at 1.92 and 2.09 Å and 2 Sr at 2.46 and 2.52 Å. O3 has 1 B at 1.37 Å, 1 Li at 2.12 Å and 3 Sr (2 at 2.48 and 1 at 2.65 Å). The shortest Li–B distance is 2.32 Å, Li–Li 2.78 Å, Sr–B 2.95 Å, Li–Sr 3.14 Å and Sr–Sr 3.80 Å.", "Formation energy: −2.943 eV per atom, from bcc Li (space group Im-3m), fcc Sr (space group Fm-3m), α-rhombohedral B (space group R-3m) and O₂ molecules.", "Magnetism: no moments survive from a start with parallel spins.", "Band gap (LDA): 4.69 eV, indirect, from the zone-boundary point k = (0.5, 0, 0) to Γ. The least direct gap is 4.97 eV, at a point near k = (0.02, 0, 0.06). Here k is in the reciprocal axes of the conventional cell."]}, "run_times": {"this_calculation": ["The learned potential PET-MAD, first guess at the structure, which DFT may not use (24 atoms): 10 s on 4 vCPUs (Intel Xeon).", "LDA single point, 2 runs (24 atoms): 10 s (36 k-points, spin-polarised) and 12 s (150 k-points) on 4 vCPUs (AMD EPYC).", "LDA relaxation (24 atoms, 36 k-points, 8 steps): 10 s on 16 vCPUs (Intel Xeon).", "LDA single point with band energies (24 atoms, 36 k-points, bands at 86 k-points): 6 s on 16 vCPUs (AMD EPYC).", "LDA single point with band energies, 2 runs (24 atoms, 36 k-points): 6 s (bands at 11 k-points) and 7 s (bands at 10 k-points) on 4 vCPUs (AMD EPYC).", "Together these used 7.3 vCPU-minutes."]}}